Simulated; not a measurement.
{"formula": "ZnS", "space_group": "F-43m", "property": "the elastic constants, and the bulk, shear and Young's moduli", "method": {"name": "small strains, starting from the crystal as relaxed in vdW-DF3-opt2", "program": "VASP 6.6.1", "run_in": "vdW-DF3-opt2", "as_run": ["VASP strained the relaxed crystal, in vdW-DF3-opt2."], "in_general": "The cell is strained slightly along each independent direction, its atoms are relaxed, and the elastic constants are read from the stresses, in the ground state's own method and magnetic order. The moduli are Hill's means for a dense polycrystal at 0 K. They say how a perfect crystal gives at first, and nothing of when it yields or breaks. Our DFT code, VASP or ABINIT gives the forces and stresses, and our own scripts fit the constants to them. Outside our DFT code they also relax the atoms, and they correct VASP's stress for its cutoff."}, "notes": ["VASP strained the relaxed crystal, in vdW-DF3-opt2."], "values": {"bulk_modulus_in_GPa": 74, "shear_modulus_in_GPa": 33, "Young's_modulus_in_GPa": 87}, "structure": {"cell": {"a": 5.4}, "sites": [["Zn", "4a", 0, 0, 0], ["S", "4c", 0.25, 0.25, 0.25]], "relaxed_in": "vdW-DF3-opt2", "starting_structure": "a measured one from the Crystallography Open Database"}, "notes_on_the_results": {"notes": ["Elastic constants in GPa (atoms relaxed under strains of about 1%): C₁₁ = 101, C₁₂ = 60.8, C₄₄ = 46.8.", "A polycrystal, by Hill's mean: bulk modulus 74.2 GPa, shear modulus 33.3 GPa, Young's modulus 86.9 GPa, Poisson's ratio 0.30."]}, "run_times": {"this_calculation": ["The learned potential PET-OMat, finite-difference Hessian to precondition DFT's relaxation, 2 runs (2 atoms): 8 to 10 s each on 4 vCPUs.", "VASP, vdW-DF3-opt2 relaxation in a fixed cell for the elastic constants, 2 runs (2 atoms, 432 k-points, 2 steps): 20 to 34 s each on 16 vCPUs (AMD EPYC).", "Together these used 16 vCPU-minutes."]}}